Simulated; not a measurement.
{"formula": "Pb2Te3", "space_group": "C2/c", "property": "spin–orbit splittings at the band edges", "method": {"name": "r²SCAN with spin–orbit coupling", "program": "dft", "known_error": "In our tests on 11 semiconductors with no atom heavier than tellurium, r²SCAN's split-off energies were typically 5% under the measured ones (in Carrier and Wei, arXiv:cond-mat/0403409), while its gaps are usually too narrow, and its spin splittings have had only one test against measurement (Sakano et al., arXiv:1205.3005)."}, "notes": ["The bands, and so the gap, were made self-consistent with spin–orbit coupling, with no atom moved.", "The crystal has an inversion, which with time reversal keeps every level twofold, so no band's spins are split.", "Coordinates of k are in the reciprocal axes of the conventional cell.", "The remaining notes are on the crystal's structure and ground state.", "The ground state's two gaps alone don't show whether spin–orbit coupling has inverted the bands.", "Without spin–orbit coupling, the gap in r²SCAN+rVV10 of a compound of Pb, Bi or Po can be far wider than the real one, as it is in PbTe and Bi₂Te₃.", "With spin–orbit coupling a gap in r²SCAN+rVV10 is usually too narrow, unless the bands are inverted, so it needn't be nearer the real one than the gap without."], "caution": "Some of these results are doubtful; see the notes after them.", "values": {"r²SCAN_gap_without_the_coupling_eV": 0.61, "r²SCAN_gap_with_the_coupling_eV": 0.28, "valence_top_at": "zone-boundary point k = (1, 0, 0)", "conduction_bottom_at": "near k = (0.81, 0.25, 0.16)", "valence_spin_splitting_meV": 0, "valence_spin_splitting_coefficient_α_eV_Å": 0, "conduction_spin_splitting_meV": 0, "conduction_spin_splitting_coefficient_α_eV_Å": 0}, "structure": {"cell": {"a": 10.851, "b": 6.929, "c": 9.531, "beta": 108.24}, "sites": [["Pb", "8f", 0.1175, 0.1962, 0.1204], ["Te", "4e", 0, 0.8515, 0.25], ["Te", "8f", 0.166, 0.4003, 0.4332]], "relaxed_in": "r²SCAN+rVV10", "starting_structure": "a calculated one from the Alexandria database"}, "ground_state": {"method": "r²SCAN+rVV10", "program": "dft", "energy_above_hull_meV_per_atom": 78, "magnetic_order": "none"}, "notes_on_the_results": {"notes": ["In so narrow a gap the coupling may have inverted the bands, which this calculation doesn't check.", "Without the coupling, neither edge is a threefold level that lies clear of the other bands, so no split-off energy is given."]}, "run_times": {"this_property": ["r²SCAN single point, 2 runs (10 atoms): 8 s (30 k-points) and 19 s (120 k-points) on 4 vCPUs (AMD EPYC).", "r²SCAN single point with band energies, 3 runs (10 atoms, 72 k-points): from 9 s (bands at 44 k-points) to 14 s (bands at 130 k-points) on 16 vCPUs (AMD EPYC), summing to 32 s.", "r²SCAN single point with band energies (10 atoms, 72 k-points, bands at 21 k-points): 14 s on 4 vCPUs (AMD EPYC).", "r²SCAN+SOC single point with band energies (10 atoms, 48 k-points, with a search for the band edges over many further k-points): 21 s on 16 vCPUs (AMD EPYC).", "Together these used 17 vCPU-minutes."]}}